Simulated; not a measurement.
{"formula": "MgNb2Rh2", "space_group": "P4/mbm", "property": "optical response and colour of a metal", "method": {"name": "r²SCAN", "program": "dft", "known_error": "In our tests on 21 metals, its reflectance near 633 nm missed the measured one by 4 percentage points in the median, but by 19 to 28 in copper, TiN and AuAl₂, and in an earlier test by 38 in VN."}, "notes": ["The spectrum is that of independent particles, without local fields or spin–orbit coupling. The free electrons' damping isn't calculated, but taken as 0.1 eV. The transitions between bands are smeared by 0.1 eV, and their lifetimes, which would smooth peaks and dips, are left out.", "A reflectance is a flat surface's at normal incidence, and the colour is that of its mirror reflection in daylight. They and ε are means over polarisations. The film is free-standing and has that mean ε, and the sunlight is AM1.5G. The sphere is far smaller than the wavelength, and a value for a range is a mean over photon energy. The dip is the lowest clear local minimum from 390 to 750 nm, and its place is only rough.", "The lowest plasmon is taken as the first energy at which ε₁ rises through zero with an ε₂ under 2, or under 5 if that zero is sharp. The strongest peak of energy loss can lie far higher. Over 8 eV ε₁ often grazes zero, so the plasmon can be many eV wide, and another zero could have counted. Its energy hasn't been tested against measurement."], "structure": {"cell": {"a": 7.602, "c": 2.941}, "sites": [["Mg", "2a", 0, 0, 0], ["Nb", "4h", 0.1645, 0.6645, 0.5], ["Rh", "4g", 0.3696, 0.8696, 0]], "relaxed_in": "r²SCAN", "starting_structure": "a calculated one from the Alexandria database"}, "values": {"unscreened_plasma_energy_of_free_electrons_eV": 3.62, "least_unscreened_plasma_energy_over_polarisations_eV": 3.13, "polarisation_of_plasmon_and_onset": "along c", "lowest_plasmon_eV": 13.14, "interband_onset_eV": null, "reflectance_percent": {"450 nm": 54, "550 nm": 54, "633 nm": 55, "650 nm": 55}, "permittivity_at_633_nm": {"ε1": 3.6, "ε2": 26}, "dip_in_reflectance": {"wavelength_nm": 410, "reflectance_percent": 50}, "interband_ε2": {"0.5 eV": 65, "0.75 eV": 41, "1 eV": 35, "1.25 eV": 37, "1.5 eV": 34, "2 eV": 25, "3 eV": 18, "5 eV": 13}, "colour_CIELAB": {"L*": 79, "a*": 1, "b*": 1, "C*": 2}, "sunlight_absorbed_by_an_opaque_piece_percent": 42, "daylight_through_a_10_nm_film_percent": 19, "width_of_hyperbolic_range_eV": 0.0, "absorption_of_a_small_sphere_in_water_um2_per_um3": {"400 to 700 nm": 11, "700 to 1350 nm": 4.0}, "mean_interband_ε2_from_800_to_2500_nm": 40}, "ground_state": {"method": "r²SCAN", "program": "dft", "energy_above_hull_meV_per_atom": 143, "magnetic_order": "none"}, "notes_on_the_results": {"notes": ["The free electrons' plasma energy is 3.62 eV (3.1 across c and 4.4 along c). The plasmon is given for light polarised along c, where the crystal conducts best. That polarisation's ε₁ first rises through zero at 0.90 eV, but with an ε₂ of 44 that is too damped to count as a plasmon. The lowest zero that is sharp, or has little loss, is the plasmon at 13.14 eV.", "For light polarised along c, the ε₂ of the transitions between bands is already over 1 at 0.3 eV, the lowest energy that is looked at, so no onset is given. A clear window, in which it stays under 1 just above the plasmon, is looked for only where the plasmon lies under 5 eV.", "At 633 nm, depending on the polarisation, it reflects 54% across c and 58% along c, a contrast of 3 points by the unrounded values.", "The absorption of a small sphere of it in water has no strong, clear peak between 0.5 and 5 eV, but rises to 40 μm² per μm³ by 5 eV. The sphere's plasmon needs ε₁ near −3.5 and a small ε₂.", "From 3.15 eV to 3.80 eV, ε₁ is negative for one polarisation and positive for another, and that is the widest of several such stretches. But to count as hyperbolic it has to be larger in size than ε₂ in both, and no such range is 0.05 eV wide. Within that stretch it comes nearest at 3.36 eV, where ε is 3.7 + 18i across c and −3.4 + 21i along c."]}, "run_times": {"this_property": ["r²SCAN single point with independent-particle optics (10 atoms, 320 k-points, 160-point k-mesh for the optics, 164 bands, k·p interpolation between the k-points): 1.9 min on 4 vCPUs (Intel Xeon)."]}}